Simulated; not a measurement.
{"film": "amorphous In–Ga–Zn oxide (In:Ga:Zn = 2:3:1)", "defect": "one H in an oxygen vacancy", "method": "Plane-wave PAW DFT in VASP 6.6.1, with the potentials In_d, Ga_d_GW, Zn, O and H, at 450 eV, in a periodic amorphous cell of about 72 metal atoms, made self-consistent at the one k-point (¼, ¼, ¼). Each run begins with a rough one in PBEsol, which in a charged cell gives a BRMIX warning, as it starts from neutral atoms. Every run is a single point at a structure that r²SCAN relaxed in our DFT code, in a cell that a learned potential had quenched. A defect's structure is a minimum from a search about one site. It needn't be the lowest there, nor its charge the stable one. The cell has one defect for about 100 O, and a uniform background cancels any charge. Its O are matched to the perfect film's by the least movement, which also names any vacant site, and a distance from the defect is from the nearest of that site and its H. r²SCAN and LAK are meta-GGAs, and HSE06 is a screened hybrid. A quadrupole coupling, as NMR sees it, is C_Q = eQV_zz/h, where V_zz is the largest principal value in size of the electric field gradient at the nucleus, with the atoms at rest and no spin. η is that tensor's asymmetry, from 0 to 1, and near 1 the sign of C_Q means little. Q is 2.85783 for ²H, −25.58 for ¹⁷O, 772 for ¹¹⁵In, 107 for ⁷¹Ga and 122 for ⁶⁷Zn, in mb (Pyykkö, Mol. Phys. 116, 1328, 2018), the last good to 8%. The cores are frozen, so their polarisation is left out. The atoms described are any H, any hydroxyl's O, the nearest metal to any H on metal and, where electrons are trapped, the nearby metal or pair of metals whose spheres gain most s electrons in r²SCAN. Beside an H, those must also match the metals that hold the electrons in our DFT code. If that leaves no O or no metal, the most changed one is added, which is that within 4 Å whose 1s level the defect moves most, up or down. In, Ga and Zn count as bonded to O within 2.65, 2.35 and 2.5 Å, and to H within 2.45, 2.2 and 2.25, and H to O within 1.3.", "film's_making": "The film is modelled by 8 cubic, periodic and stoichiometric cells of 174 atoms, with no surface and no hydrogen of their own. A learned potential cooled each from a melt, at 10 K/ps from 1,900 to 700 K, at no pressure. r²SCAN relaxed the cells to zero pressure, though a cube keeps a shear stress of about 1 GPa, and aged them: it put a vacancy (neutral, and +2) or a proton at each O, or a hydride beside each metal atom, relaxed, undid that and relaxed again, and kept any form that was over 0.04 eV lower with no O–O or metal–metal bond. A wider search can still find lower ones. A sputtered or ALD film isn't made so, and its structure may differ.", "known_errors": "Against PySCF's r²SCAN with all electrons in 11 small molecules, the gradients at In, Ga and Zn were on average 10 to 12% too small with the usual potentials, and 2 to 4% with semicore ones, which free the next s and p shells. With either they were about 4% too small at O, and 3% too large at H. In four cells of amorphous InGaZnO₄, semicore potentials raised In's by 10%, Ga's by 9% and Zn's by 4%. No value here is corrected for that. In five defects' cells with the usual potentials, a cutoff of 600 eV or four k-points moved an element's in r²SCAN by under 1% on average. No larger cell was tried, and no second code has repeated a film.", "lab_check": "Against seven measured couplings of Zn, Ga and O in crystalline oxides and hydroxides, r²SCAN's median miss was 20%, which misses our bar of 15%, LAK's 20% and HSE06's 18%. r²SCAN's were 20 to 26% too small at three Ga, 43% at the one Zn, and up to 17% too large at three O. With semicore potentials, which we tried afterwards, its median miss was 18%. We found none at In or H, or in a film.", "series": "Quadrupole couplings: single H atoms in oxygen vacancies in amorphous In–Ga–Zn oxide (In:Ga:Zn = 2:3:1)", "cell": {"name": "cell 2, site 158", "atoms_with_no_defect": "In24 Ga36 Zn12 O102", "side_Å": 12.98, "film's_density_g/cm³": 5.81}, "charge": "−1", "hydrogen_is": "H on metal", "metals_about_the_vacant_site_in_the_perfect_film": "In2Ga", "atoms_within_4_Å_of_the_defect_or_described_below,_by_their_numbers_in_this_cell,_xyz_in_Å": "the vacant site: -0.23 -0.46 0.59; H 173: 0.00 0.00 0.00; Ga 43: -1.28 0.92 0.22; In 1: 1.83 -0.27 -0.24; O 97: -2.45 -0.42 0.89; In 23: -1.11 -1.87 2.10; O 78: 1.71 -1.06 1.72; O 150: -2.10 0.74 -1.42; O 127: 1.06 -1.57 -1.88; O 133: -0.81 2.51 0.87; O 72: 2.37 1.30 -1.44; O 131: 0.47 1.28 3.10; Ga 35: 2.12 0.48 2.82; O 154: 3.06 1.07 1.12; In 4: -3.10 -1.07 -1.24; O 145: -0.17 2.72 -2.20; O 151: -1.24 -3.76 -0.17; O 146: 1.51 -3.57 0.33; O 89: -2.30 -0.43 3.57; Ga 24: -1.66 1.82 -2.82; Ga 25: 2.82 -2.57 1.37; O 160: 3.26 -1.91 -0.48; Ga 39: 1.50 2.11 -2.81; Ga 34: -3.70 0.22 2.22", "about_this_form": ["In r²SCAN this form's highest filled level lies over the conduction edge or within 0.3 eV of it, so in a larger cell the band may take its electrons.", "The perfect film here is a lower form of the cell, to which the search for this defect led.", "Its H is bonded as at charge +1, and metals nearby trap the two further electrons. Except in Ga-rich films with no In, such forms nearly always lie over their site's form at +1 in HSE06, even with the Fermi level at the conduction edge.", "The film doesn't go back once this defect is undone, so its changes include a lasting rearrangement."], "nuclei": [{"nucleus": "²H of atom 173", "is": "an H on metal", "neighbours_(and_how_many_O_each_metal_has)": "Ga at 1.59 Å (3 O), In at 1.86 Å (5 O); nearest O at 2.64 and 2.64 Å", "C_Q_MHz": {"r²SCAN": 0.11, "LAK": 0.114, "HSE06": 0.112}, "η": {"r²SCAN": 0.08, "LAK": 0.09, "HSE06": 0.09}}, {"nucleus": "¹⁷O of atom 97", "is": "the most changed O within 4 Å", "neighbours_(and_how_many_O_each_metal_has)": "Ga at 1.90 Å (3 O), Ga at 1.93 Å (5 O), In at 2.32 Å (3 O), In at 2.33 Å (5 O)", "from_the_defect_Å": 2.24, "in_the_perfect_film": "Ga at 1.78 Å (4 O), Ga at 1.89 Å (4 O), In at 2.17 Å (5 O)", "moved_from_there_Å": 0.45, "in_the_perfect_film_in_r²SCAN": {"C_Q_MHz": 5.5, "η": 0.23}, "C_Q_MHz": {"r²SCAN": 2.92, "LAK": 2.92, "HSE06": 3.04}, "η": {"r²SCAN": 0.11, "LAK": 0.1, "HSE06": 0.11}}, {"nucleus": "⁷¹Ga of atom 43", "is": "the nearest metal to an H on metal", "neighbours": "O at 1.78, 1.85 and 1.90 Å; H at 1.59 Å; nearest metal In at 3.08 Å", "from_the_defect_Å": 1.59, "in_the_perfect_film": "O at 1.80, 1.81, 1.85 and 1.89 Å; nearest metal In at 3.01 Å", "moved_from_there_Å": 0.19, "in_the_perfect_film_in_r²SCAN": {"C_Q_MHz": 24.5, "η": 0.6}, "C_Q_MHz": {"r²SCAN": -24.1, "LAK": -24.1, "HSE06": -25.4}, "η": {"r²SCAN": 0.61, "LAK": 0.59, "HSE06": 0.55}}, {"nucleus": "¹¹⁵In of atom 23", "is": "a metal with a share of the trapped electrons", "neighbours": "O at 2.32, 2.38 and 2.38 Å; nearest metal In at 3.21 Å", "from_the_defect_Å": 2.25, "in_the_perfect_film": "O at 2.07, 2.13, 2.16, 2.18 and 2.24 Å; nearest metal Ga at 2.94 Å", "moved_from_there_Å": 1.53, "s_electrons_gained_in_r²SCAN": 0.39, "in_the_perfect_film_in_r²SCAN": {"C_Q_MHz": -290, "η": 0.8}, "C_Q_MHz": {"r²SCAN": -220, "LAK": -228, "HSE06": -226}, "η": {"r²SCAN": 0.28, "LAK": 0.26, "HSE06": 0.29}}], "other_atoms_within_4_Å": {"columns": "the atom (and its neighbours), its distance from the defect in Å, C_Q in MHz in the perfect film in r²SCAN, the same here in r²SCAN, LAK and HSE06, and η here in r²SCAN", "rows": ["In 1 (5 O and 1 H, was 6 O) 1.86 -174 -203 -202 -219 0.02", "O 78 (InGa2, was In2Ga2) 2.32 -3.10 3.43 3.34 3.76 0.80", "O 150 (InGa2) 2.64 5.09 5.27 4.81 5.53 0.22", "O 127 (InGa2) 2.67 2.74 3.15 2.98 3.26 0.45", "O 133 (InGa2) 2.77 5.34 4.99 4.54 5.25 0.86", "O 72 (In2Ga) 3.06 4.42 4.03 3.59 4.30 0.70", "O 131 (Ga2Zn, was InGa2) 3.13 6.02 5.55 5.25 5.73 0.38", "Ga 35 (5 O) 3.37 -15.9 9.2 9.2 9.7 0.83", "O 154 (In2GaZn) 3.43 -2.76 2.63 2.55 2.64 0.87", "In 4 (5 O) 3.47 -217 -260 -257 -273 0.06", "O 145 (InGa2) 3.50 5.77 5.74 5.37 5.96 0.23", "O 151 (InGaZn) 3.53 5.12 3.86 3.70 4.09 0.93", "O 146 (Ga3) 3.57 5.52 5.49 5.17 5.73 0.28", "O 89 (In2GaZn, was In2Zn) 3.63 3.86 -3.15 -3.04 -3.34 0.93", "Ga 24 (4 O) 3.74 16.2 9.0 8.9 9.2 1.00", "Ga 25 (6 O) 3.79 8.8 9.0 9.2 9.3 0.87", "O 160 (In2Ga2) 3.81 -2.25 2.35 2.25 2.36 0.90", "Ga 39 (4 O) 3.82 -13.9 -14.7 -14.7 -15.2 0.93", "Ga 34 (5 O, was 4 O) 3.89 -20.8 -11.9 -12.0 -12.3 0.83"]}, "run_times": ["r²SCAN ground state, with core levels and field gradients, in VASP, 2 runs (174 atoms): 628 to 1,389 s each on 16 vCPUs (AMD EPYC).", "LAK ground state, with core levels and field gradients, in VASP (174 atoms): 697 s on 16 vCPUs (AMD EPYC).", "HSE06 ground state, with core levels and field gradients, in VASP (174 atoms): 2,403 s on 16 vCPUs (AMD EPYC)."]}